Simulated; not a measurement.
{"film": "TiN", "face": "TiN(100)", "precursor": "Ti(N(CH3)2)2Cl2", "co_reactants": ["NH3", "H2"], "about": "A calculated cycle of thermal atomic layer deposition (ALD), in growth on one face of the film itself, so it says nothing of nucleation on another material. Its values are calculated, and use a measurement only where they say so. The precursor and the process may never have been tried, and volatility wasn't calculated. * marks an adsorbed species, (g) a gas and (s) a solid. Formulas show which atoms are joined, and no multiple bonds.", "caveat": "In rev-vdW-DF2's tests of this slab with Cl, CO and an adatom, a finer k-mesh than the energies' moved an energy of adsorption by up to 0.03 eV (1.4%), a wider cell (where the site was the same) by 0.010 eV (0.5%), and more held layers by 0.12 eV (6.2%), where the percentages are of those energies' mean size. Its low work function can bring the program's warning of density in the vacuum, but 7.5 Å more vacuum moved the energies of NH₃, NH₂ and Br by under 0.001 eV (0.1% of their binding). Vibrations are taken on a rigid slab, so by the reduced mass the stretch of a bond to one of its N, other than H's, can be a quarter or more too low.", "series": ["Thermal ALD on TiN(100) with NH3 and then H2, in which the metal's precursor changes", "Thermal ALD on TiN(100) from Ti(N(CH3)2)2Cl2, in which the co-reactant changes", "Thermal ALD from Ti(N(CH3)2)2Cl2 and NH3 and then H2, in which the film or its face changes"], "conditions": "Ti(N(CH3)2)2Cl2 at 10 Pa for 2 s, then NH3 at 100 Pa for 10 s, then H2 at 100 Pa for 10 s, each followed by 5 s in vacuum.", "method": {"slab": "The slab was cut from the crystal at rev-vdW-DF2's lattice (a = 4.230 Å), and is 6.4 Å thick, with its lowest 50% of atoms held and N and Ti outermost. In rev-vdW-DF2 it had the lowest surface energy of 6 endings with the film's own formula, of 6 low-index faces that aren't polar, each in its smallest cell.", "dft": "Plane-wave PAW DFT in our DFT code. Each adsorbed fragment and each step was calculated alone on a slab about 11 to 14 Å wide. Learned potentials proposed poses and paths, and rev-vdW-DF2 gave the structures and the adsorbates' harmonic vibrations. r²SCAN+rVV10, optB88-vdW and RPBE are single points on those. optB88-vdW is close kin to rev-vdW-DF2, so their agreement shows little. RPBE has no dispersion, and can leave a molecule unbound on those structures, which acts as a false barrier to its landing, so its kinetics means little for bulky precursors.", "network": "The steps were listed by rule: the loss of each ligand, the scissions of small fragments, chosen transfers of H and of ligands, and the ways to volatile products. A step outside that list may be faster. A metal complex or silane that any of our cycles doses is taken only in the pose in which it lands, even where a step makes it on the face. Some have a form that is lower by 0.2 to about 2 eV, so such a step can be far too slow. A larger ligand breaks down only by the one or two routes that a rough search with the learned potential PET-MAD found easiest, and takes H in one order. That choice matters: for one Ru precursor, adding other cycles' carbon fragments cut the growth 7 to 600 times, and the precursor's own deposition thousands of times. On a nitride the metal can also take one NH3, or a fragment of it, which may have fewer H as ligands leave. It keeps that while its other ligands leave in one assumed order. The metal and its N then join a nitride as at a kink, bare or with one adsorbed O, or in the further run with one halogen, and nitrides can grow in every run. No N bridges two adsorbed metal atoms, and the slab's own N can be bonded to, but leaves only by way of the solid. An amine or a hydrazine gives the metal N only by breaking on the face. For crowding, species with only N, H and the metal count as a co-reactant's, whichever reactant brought their N.", "rates": "Harmonic transition-state theory, on the adsorbates' own modes less a saddle's lowest, with those under 50 cm⁻¹ raised to that, and ideal gases with their full entropy. There's no tunnelling, and equivalent paths count once. Diffusion and a molecule's landing in its adsorbed state are assumed to have no barrier. An atom joins or leaves a solid, with no barrier, as a bare adatom. On a flat face a lone one usually lies well above the solid, so the last ligand may leave more easily at a real step or island. A metal atom can also do so with one of the face's O, as at a kink, and in a further run with one halogen. Either can give etching, which may or may not be real. Where DFT's layers of a compound film's own elements, or of Al or Zn, gather into islands, atoms also pass straight between those and the solids, which can speed etching as well as growth, though a step's values are a lone adatom's. Other atoms first have to leave theirs.", "simulation": "Our own mean-field rate equations, with 15 sites a nm² and nothing fitted to measurements, ran from the clean face for up to 100 cycles. Residues can go on building up for thousands, so even a growth that isn't marked as still changing may later fall, or stop. By-products never return, one with a metal, Si or B but no C or H leaves no faster than its vapour pressure in that functional allows (where it isn't also a reactant, and the calculated solids and 100 Pa of O2 can make it up; RPBE's is often many powers of ten above the others', and can give false etching), and the face keeps its structure. In a cycle, residues stay on top and block the face, and a solid that their chemical potentials favour is only noted. The precursor was also run by itself, on the steps that all its cycles on this face share, and once more with its metal's carbides, nitrides, oxides and phosphides free to grow and one atomic layer of the film within reach. Any carbon of its own can also become graphite, with no barrier, in a third such run, and in no other. In those three its own O, and its N except on a nitride, are crowded as its other fragments are. No other solid has a surface of its own, so the model can miss the growth of an oxide that ends a real window. The cycles ended sooner only where they repeated exactly, or were very slow to integrate. Any others are marked as still changing if their deposit varied by over 5% plus 0.005 atoms a nm² in the last 30, unless they swing. A swing's mean can depend on the time steps. The metal and each calculated compound of the film's two elements can grow, with no barrier to nucleation or to mixing, though a bare metal atom reaches a compound only through its pure solid, and one atomic layer of the earlier film can react in each cycle, or in the whole of a reactant's run by itself. Many windows rest on that depth. Bare foreign adatoms that are under 1e-20 a site name no solid, unless the face also holds islands of them, or bare carbon chains.", "crowding": "A fragment's binding weakens as in DFT's layers of it, or of one with the same two or more atoms other than H, and steeply beyond the densest, which a small cell can make too sharp for a large ligand. Any other, and NH3, is raised by the layer's spreading pressure times its van der Waals footprint, and if it's volatile by at most its binding. Any attraction in DFT's layers is left out, unless single atoms gather into islands. A gas with a calculated vapour pressure counts as volatile above 1e-4 Pa, a sharp switch that can itself start or stop the growth. Only this cycle's own layers lend their curves, so another cycle on this face may crowd the same fragment differently. A molecule that may lie on top of the layer takes almost no room, so one that evaporates slowly can pile up past a layer. A metal complex's saddle is raised as its reactants are, and any other by the mean of its two sides. There are no hydrogen bonds between unlike species, so NH3 and H2O are hindered too much. In 5678 of our rev-vdW-DF2 calculations of a fragment or a saddle in a layer of another, made after this rule was chosen, the mean rise was 0.52 eV, and 0.80 eV by this rule, whose mean error was 0.50 eV (77% of the rises' mean size). 40% of those layers were of O, CO, Cl or F, and 75% on pure metals. A full layer can jam, since a step's products need their whole size in it, which can give a false lack of growth. Growth can be very sensitive to those sizes: making one residue 7% smaller cut one cycle's a hundredfold, and giving fragments that differ only in H their own sizes, in place of one, moved some onsets by over 200 K, in several functionals alike. The model also assumes that H crowds only H, that bare metal atoms crowd only each other, that a co-reactant's own O, N, halogen, Si, B, Al or Zn species crowd only each other (but for O beside a halide or oxide precursor), and that all the rest crowd each other. In DFT's layers those groups do crowd each other. The assumption stands in for a real layer's defects and for reactions on top of it, so the groups' amounts can add up to more than a real face holds. One further run has a single group. Where a layer was calculated in two cells, and its lone fragment binds more strongly in the wider one than in the narrower, that gain is left out, as is any smaller repulsion."}, "checks_against_measurements": ["This model missed our pass mark against published processes (70% of each outcome right, and temperatures within 50 K, better than guessing their median and 75% in order). So did an earlier version, whose cases guided its changes. It ran at its own doses, on flat faces, and is fitted to no case, but wasn't built blind to any. Growth counted, self-limited or not, at any temperature that the paper tried, unless one foreign solid stayed favoured. The figures are rev-vdW-DF2's. Its new cases are too few for a pass. Of 6 processes that grew the metal, it grew it in 3, but all of those are just old cases with one more dose. In 6 that grew an oxide or a nitride, it grew no metal, but nothing else either. For 7 precursors, its temperatures of decomposition were a mean 219 K from the published ones (42% of the absolute temperature; +162 K with its sign), or 120 K (23%; +40 K) if their carbon can become graphite, against 85 K for guessing their median. Many of the published ones are only upper bounds, and one is disputed. On the old cases, which are no test of the changes, it grew the metal in 19 of the 24 that did (RPBE in 4, and rev-vdW-DF2 in 2 if every adsorbate crowds every other), and wrongly in 3 of the 11 that didn't. It was off by 78 K (16%; +58 K) in 18 lowest reported temperatures of growth, against 47 K for guessing, and by 267 K (50%; +255 K) in 8 of decomposition, or 126 K (24%; +37 K) with graphite, against 86 K. Temperatures outside 50 to 650 °C count as those ends, and without graphite 9 of the 15 precursors didn't decompose below 650 °C. Most of the processes that grew the metal burn the ligands of Ru, Rh or Ir, and none confirms the model's growth from a chloride, or of a silicide or an aluminide.", "The model also missed our pass mark on published processes for Co, Cu, Ni, Pt, W and four nitrides, with no silicide or aluminide among them. They were listed beforehand, but the model was then changed after runs on closely related cycles, and a few weren't calculated. In rev-vdW-DF2 it grew the metal in 13 of 15 that did (7 if every adsorbate crowds every other, and 4 in RPBE), though two of those were only a Cu precursor's own decomposition. The count stayed at 13 until more of nitrogen's steps were added, which made it 14, but that came after these results had been seen, so the gain is no test. It grew the metal in just 2 of 12 more that had been set aside as poorer tests. It grew a conducting nitride in 2 of 10 that did, and only from 450 °C. Of 28 that gave an oxide, another nitride or nothing, it wrongly grew the conductor in 11 (4 with that crowding), and nothing in 14. With O₂ or O₃ as the only co-reactant, all 12 processes of Co, Cu, Ni and W really gave oxides, but it gave the metal in 7. It was off by a mean 122 K (23% of the absolute temperature; +89 K with its sign) in 11 lowest reported temperatures of growth, most of all on the nitrides, against 79 K for guessing their median. In 11 temperatures of decomposition, many only bounds and none on Cu or Ni, it was off by 264 K (51%; +264 K), or 135 K (26%; +84 K) with graphite, against 66 K. Those figures count as 650 °C the 2 that didn't grow below that, and the 7 that didn't decompose (1 with graphite).", "Against the tabulated enthalpies of 26 whole reactions of 12 precursors (halides, carbonyls and RuO₄), for each molecule of precursor, the mean absolute error was 1.57 eV (47% of the mean size) in rev-vdW-DF2, 1.59 (47%) in r²SCAN+rVV10, 1.94 (57%) in optB88-vdW and 1.76 (52%) in RPBE. Every one was too far uphill in every method, so the methods' spread doesn't show this error. VASP repeated three of them in all but RPBE, and was a further 0.05 to 0.36 eV uphill (2% to 13% of the error). In rev-vdW-DF2, 93 differences between them of over 0.3 eV (5.1 on average) were 15% off, and 95% had the right sign. So rev-vdW-DF2 missed our pass mark (0.5 eV and 15%). For 3 that burn two precursors' ligands, the mean absolute error was 5.53 eV (8.9% of the mean size) in rev-vdW-DF2, 4.46 (7.1%) in r²SCAN+rVV10, 5.67 (9.1%) in optB88-vdW and 4.88 (7.8%) in RPBE. So rev-vdW-DF2 missed our pass mark (the same).", "Against 15 barriers of small molecules on Ru, Rh, Ir and NiAl, derived from measurements (three are those of functionals that match molecular beams, one of them RPBE), the mean absolute error was 0.41 eV (46% of the mean size) in rev-vdW-DF2, 0.50 (55%) in r²SCAN+rVV10, 0.35 (39%) in optB88-vdW and 0.16 (18%) in RPBE. On average rev-vdW-DF2 put the 7 from the gas 0.56 eV (77%) too low, the 5 splittings on the surface 0.29 eV (31%) too low and the 3 recombinations 0.28 eV (22%) too high. In rev-vdW-DF2, 29 differences between them of over 0.2 eV (0.87 on average) were 58% off, and 86% had the right sign. So rev-vdW-DF2 missed our pass mark (0.2 eV and 25%, with differences under 50% off and 85% right in sign). RPBE met it. Trends between faces are barely tested. No measured case had a halogen, a precursor or a large ligand, or was on Mo or a silicide.", "Against 9 binding energies of H, O and small molecules on Ru, Rh and Ir, derived from measurements, the mean absolute error was 0.33 eV (29% of the mean size) in rev-vdW-DF2, 0.49 (43%) in r²SCAN+rVV10, 0.33 (29%) in optB88-vdW and 0.29 (25%) in RPBE. In rev-vdW-DF2, all of them were too strong. RPBE's error is mostly that of NH₃ and two alkanes, which it binds too weakly or not at all. In rev-vdW-DF2, 7 differences between them of over 0.2 eV (0.61 on average) were 25% off, and 100% had the right sign. So rev-vdW-DF2 missed our pass mark (0.2 eV and 25%, with differences under 50% off and 85% right in sign). Trends between faces are barely tested. No measured case had a halogen, a precursor or a large ligand, or was on Mo or a compound."], "this_network": {"fragments": 93, "steps": {"with a saddle": 176, "with no saddle on their lowest proposed path": 4, "with an estimated top": 9, "dropped, since a fragment of theirs falls apart by itself": 2, "left out for want of a value": 4}, "layers": 14, "left_out": ["Ti(N(CH3)2)2Cl2* + H* → Ti(N(CH3)2)2Cl* + HCl*", "Ti(N(CH3)2)2(NH2)Cl2* + H* → Ti(N(CH3)2)2(NH2)Cl* + HCl*", "Ti(N(CH3)2)2(NH)Cl* + H* → Ti(N(CH3)2)2(NH)* + HCl*", "Ti(N(CH3)2)2NCl* + H* → Ti(N(CH3)2)2N* + HCl*"]}, "how_steps_are_given": "Each functional's list is the reaction energy and the barrier (electronic, in eV), and log10 of the rate constant per second at 200, 300 and 400 °C. All are for the bare face, and count from reactants that lie apart, so crowding changes them. A rate is the constant times each reactant's coverage, and a landing's is for one site at its dose's pressure. The bonds and the prefactor are rev-vdW-DF2's, and the prefactor goes with the electronic barrier at 300 °C. The lists of fastest steps rank only scissions, chosen transfers and desorption, and not additions or most other reverse steps, which may be faster.", "cycle": {"simulation": "rev-vdW-DF2's at 400 °C", "outcome": "no growth of TiN", "route": "A closed route for one unit of film, which doesn't run at any useful rate. It's pieced together from the commonest steps in any of that simulation's cycles, with a preference for taking up a co-reactant and for ordinary by-products. On balance this route takes up no H2.", "net": {"reaction": "Ti(N(CH3)2)2Cl2(g) + NH3(g) → TiN(s) + 3/2 HN(CH3)2(g) + 1/2 CH3NCH2(g) + 2 HCl(g)", "electronic energy, and free energy at 200, 300 and 400 °C with each gas at 1 bar, in eV": {"rev-vdW-DF2": [1.38, -0.03, -0.27, -0.5], "r²SCAN+rVV10": [1.53, 0.12, -0.11, -0.35], "optB88-vdW": [1.51, 0.11, -0.13, -0.37], "RPBE": [1.68, 0.27, 0.03, -0.2]}, "agreement": "The functionals disagree on the sign at 300 °C, where they differ by up to 0.30 eV, or 222% of its mean size."}, "doses": [{"dose": "Ti(N(CH3)2)2Cl2", "sum": "Ti(N(CH3)2)2Cl2(g) → 1/5 Ti(CH3NCH2)(N(CH3)2)* + 2/5 TiCl4* + 2/5 Ti(N(CH3)2)Cl* + 7/10 HN(CH3)2(g) + 1/2 CH3NCH2(g)", "steps": [{"step": "Ti(N(CH3)2)2Cl2(g) → Ti(N(CH3)2)2Cl2*", "rev-vdW-DF2": [-3.38, 0.0, 3.7, 3.7, 3.7], "r²SCAN+rVV10": [-3.93, 0.0, 3.7, 3.7, 3.7], "optB88-vdW": [-3.62, 0.0, 3.7, 3.7, 3.7], "RPBE": [-0.64, 0.0, 0.3, -0.7, -1.3]}, {"step": "Ti(N(CH3)2)2Cl2* → Ti(CH3NCH2)(N(CH3)2)Cl2* + H*", "times": "1/2", "rev-vdW-DF2": [1.1, 1.7, -2.7, 0.2, 2.3], "r²SCAN+rVV10": [0.97, 1.84, -4.2, -1.0, 1.2], "optB88-vdW": [1.06, 1.74, -3.1, -0.1, 2.0], "RPBE": [0.81, 1.34, 1.2, 3.4, 5.0], "bonds_at_the_saddle": "C–H 1.74 Å", "log10_prefactor": 15.2}, {"step": "Ti(CH3NCH2)(N(CH3)2)Cl2* → Ti(N(CH3)2)Cl2* + CH3NCH2*", "times": "1/2", "rev-vdW-DF2": [1.05, 1.12, 1.7, 3.9, 5.3], "r²SCAN+rVV10": [1.33, 1.33, 0.3, 2.7, 4.3], "optB88-vdW": [1.05, 1.08, 2.2, 4.2, 5.7], "RPBE": [0.88, 1.15, 1.5, 3.6, 5.2], "bonds_at_the_saddle": "Ti–C 3.49 Å", "log10_prefactor": 13.7}, {"step": "Ti(N(CH3)2)2Cl2* → Ti(N(CH3)2)2Cl* + Cl*", "times": "1/5", "rev-vdW-DF2": [0.94, 1.12, 1.8, 3.9, 5.3], "r²SCAN+rVV10": [0.99, 1.18, 1.2, 3.3, 4.9], "optB88-vdW": [0.94, 1.12, 1.9, 3.9, 5.4], "RPBE": [0.57, 1.03, 2.8, 4.7, 6.0], "bonds_at_the_saddle": "Ti–Cl 3.60 Å", "log10_prefactor": 13.7}, {"step": "Ti(N(CH3)2)2Cl2* → Ti(N(CH3)2)Cl2* + N(CH3)2*", "times": "3/10", "rev-vdW-DF2": [1.1, 1.63, -3.3, -0.3, 1.8], "r²SCAN+rVV10": [1.2, 1.75, -4.6, -1.4, 0.9], "optB88-vdW": [1.1, 1.62, -3.2, -0.2, 1.9], "RPBE": [0.57, 1.51, -2.0, 0.8, 2.7], "bonds_at_the_saddle": "Ti–N 3.59 Å", "log10_prefactor": 14.0}, {"step": "Ti(N(CH3)2)2Cl* → Ti(N(CH3)2)2* + Cl*", "times": "1/5", "rev-vdW-DF2": [0.78, 1.03, 2.2, 4.1, 5.4], "r²SCAN+rVV10": [0.67, 1.0, 2.5, 4.3, 5.6], "optB88-vdW": [0.72, 0.98, 2.6, 4.5, 5.7], "RPBE": [0.49, 0.9, 3.5, 5.2, 6.3], "bonds_at_the_saddle": "Ti–Cl 3.46 Å", "log10_prefactor": 13.1}, {"step": "Ti(N(CH3)2)2* → Ti(CH3NCH2)(N(CH3)2)* + H*", "times": "1/5", "rev-vdW-DF2": [0.64, 0.64, 7.5, 8.5, 9.2], "r²SCAN+rVV10": [0.44, 0.44, 9.2, 9.8, 10.2], "optB88-vdW": [0.61, 0.61, 7.8, 8.7, 9.4], "RPBE": [0.58, 0.58, 8.2, 9.0, 9.7], "bonds_at_the_saddle": "C–H 1.50 Å", "log10_prefactor": 14.1}, {"step": "Ti(N(CH3)2)Cl2* → Ti(N(CH3)2)Cl* + Cl*", "times": "2/5", "rev-vdW-DF2": [0.75, 1.02, 2.1, 4.0, 5.3], "r²SCAN+rVV10": [0.62, 0.95, 2.8, 4.6, 5.8], "optB88-vdW": [0.69, 0.97, 2.6, 4.4, 5.7], "RPBE": [0.53, 0.95, 2.9, 4.6, 5.9], "bonds_at_the_saddle": "Ti–Cl 3.58 Å", "log10_prefactor": 13.0}, {"step": "Ti(N(CH3)2)Cl2* → TiCl2* + N(CH3)2*", "times": "2/5", "rev-vdW-DF2": [0.99, 1.64, -4.4, -1.4, 0.7], "r²SCAN+rVV10": [0.91, 1.63, -4.2, -1.2, 0.9], "optB88-vdW": [0.94, 1.6, -3.9, -1.0, 1.1], "RPBE": [0.69, 1.58, -3.7, -0.8, 1.2], "bonds_at_the_saddle": "Ti–N 3.40 Å", "log10_prefactor": 13.1}, {"step": "N(CH3)2* + H* → HN(CH3)2*", "times": "7/10", "rev-vdW-DF2": [-0.65, 0.46, 7.0, 8.0, 8.6], "r²SCAN+rVV10": [-0.45, 0.67, 4.9, 6.2, 7.1], "optB88-vdW": [-0.53, 0.62, 5.4, 6.6, 7.4], "RPBE": [-0.55, 0.59, 5.6, 6.8, 7.6], "bonds_at_the_saddle": "N–H 1.53 Å", "log10_prefactor": 12.0}, {"step": "HN(CH3)2* → HN(CH3)2(g)", "times": "7/10", "rev-vdW-DF2": [1.03, 1.03, 6.9, 8.6, 9.7], "r²SCAN+rVV10": [1.15, 1.15, 5.6, 7.5, 8.8], "optB88-vdW": [1.12, 1.12, 5.9, 7.7, 9.0], "RPBE": [0.19, 0.19, 13.0, 13.1, 13.1], "log10_prefactor": 17.6}, {"step": "CH3NCH2* → CH3NCH2(g)", "times": "1/2", "rev-vdW-DF2": [1.04, 1.04, 6.4, 8.1, 9.3], "r²SCAN+rVV10": [1.16, 1.16, 5.1, 7.0, 8.4], "optB88-vdW": [1.13, 1.13, 5.5, 7.3, 8.7], "RPBE": [0.27, 0.27, 13.0, 13.1, 13.1], "log10_prefactor": 17.3}, {"step": "TiCl2* + Cl* → TiCl3*", "times": "2/5", "rev-vdW-DF2": [-0.54, 0.37, 8.4, 9.1, 9.5], "r²SCAN+rVV10": [-0.53, 0.43, 7.6, 8.5, 9.0], "optB88-vdW": [-0.49, 0.38, 8.2, 8.9, 9.4], "RPBE": [-0.41, 0.52, 6.7, 7.7, 8.4], "bonds_at_the_saddle": "Ti–Cl 3.52 Å", "log10_prefactor": 12.3}, {"step": "TiCl3* + Cl* → TiCl4*", "times": "2/5", "rev-vdW-DF2": [-0.96, 0.27, 9.1, 9.6, 9.9], "r²SCAN+rVV10": [-0.88, 0.43, 7.4, 8.2, 8.7], "optB88-vdW": [-0.92, 0.28, 8.9, 9.5, 9.8], "RPBE": [-0.67, 0.46, 7.1, 7.9, 8.5], "bonds_at_the_saddle": "Ti–Cl 3.87 Å", "log10_prefactor": 11.9}]}, {"dose": "NH3", "sum": "1/5 Ti(CH3NCH2)(N(CH3)2)* + 2/5 TiCl4* + 2/5 Ti(N(CH3)2)Cl* + NH3(g) → TiN(s) + 4/5 HN(CH3)2(g) + 2 HCl(g)", "steps": [{"step": "TiCl4* → TiCl3* + Cl*", "times": "2/5", "rev-vdW-DF2": [0.96, 1.23, 0.3, 2.6, 4.2], "r²SCAN+rVV10": [0.88, 1.3, -0.5, 1.9, 3.6], "optB88-vdW": [0.92, 1.2, 0.5, 2.8, 4.3], "RPBE": [0.67, 1.13, 1.3, 3.4, 4.9], "bonds_at_the_saddle": "Ti–Cl 3.87 Å", "log10_prefactor": 13.4}, {"step": "TiCl3* → TiCl2* + Cl*", "times": "2/5", "rev-vdW-DF2": [0.54, 0.9, 2.9, 4.6, 5.8], "r²SCAN+rVV10": [0.53, 0.97, 2.2, 4.0, 5.3], "optB88-vdW": [0.49, 0.87, 3.3, 4.9, 6.0], "RPBE": [0.41, 0.93, 2.7, 4.4, 5.6], "bonds_at_the_saddle": "Ti–Cl 3.52 Å", "log10_prefactor": 12.5}, {"step": "NH3(g) → NH3*", "rev-vdW-DF2": [-0.86, 0.0, 5.3, 5.2, 5.2], "r²SCAN+rVV10": [-0.93, 0.0, 5.3, 5.2, 5.2], "optB88-vdW": [-0.89, 0.0, 5.3, 5.2, 5.2], "RPBE": [-0.37, 0.0, 5.3, 5.2, 5.2]}, {"step": "TiCl2* → TiCl* + Cl*", "times": "4/5", "rev-vdW-DF2": [1.5, 1.65, -4.6, -1.6, 0.6], "r²SCAN+rVV10": [1.35, 1.62, -4.3, -1.3, 0.8], "optB88-vdW": [1.45, 1.61, -4.2, -1.2, 0.9], "RPBE": [1.32, 1.55, -3.5, -0.7, 1.3], "bonds_at_the_saddle": "Ti–Cl 4.03 Å", "log10_prefactor": 12.9}, {"step": "TiCl* → Ti* + Cl*", "times": "4/5", "rev-vdW-DF2": [1.01, 1.15, 0.5, 2.6, 4.1], "r²SCAN+rVV10": [1.28, 1.28, -1.0, 1.5, 3.2], "optB88-vdW": [1.01, 1.12, 0.7, 2.8, 4.3], "RPBE": [1.09, 1.15, 0.4, 2.6, 4.1], "bonds_at_the_saddle": "Ti–Cl 3.52 Å", "log10_prefactor": 12.7}, {"step": "Ti(N(CH3)2)Cl* + Cl* → Ti(N(CH3)2)Cl2*", "times": "2/5", "rev-vdW-DF2": [-0.75, 0.27, 9.4, 9.9, 10.3], "r²SCAN+rVV10": [-0.62, 0.33, 8.8, 9.4, 9.8], "optB88-vdW": [-0.69, 0.28, 9.3, 9.9, 10.2], "RPBE": [-0.53, 0.42, 7.8, 8.6, 9.1], "bonds_at_the_saddle": "Ti–Cl 3.58 Å", "log10_prefactor": 12.3}, {"step": "Ti(N(CH3)2)Cl2* → TiCl2* + N(CH3)2*", "times": "2/5", "values": "as above"}, {"step": "Ti* → Ti(s)", "times": "4/5", "reaction_energy_eV": {"rev-vdW-DF2": -2.1, "r²SCAN+rVV10": -2.35, "optB88-vdW": -2.06, "RPBE": -2.4}}, {"step": "NH3* → NH2* + H*", "rev-vdW-DF2": [0.78, 1.06, 2.4, 4.1, 5.2], "r²SCAN+rVV10": [0.55, 1.03, 2.7, 4.3, 5.4], "optB88-vdW": [0.64, 1.08, 2.1, 3.8, 5.0], "RPBE": [0.67, 1.1, 1.9, 3.7, 4.9], "bonds_at_the_saddle": "N–H 1.51 Å", "log10_prefactor": 13.3}, {"step": "NH2* → NH* + H*", "times": "4/5", "rev-vdW-DF2": [1.2, 1.61, -3.4, -0.6, 1.3], "r²SCAN+rVV10": [1.07, 1.67, -4.1, -1.2, 0.8], "optB88-vdW": [1.07, 1.65, -3.9, -1.1, 0.9], "RPBE": [1.09, 1.68, -4.2, -1.3, 0.7], "bonds_at_the_saddle": "N–H 1.49 Å", "log10_prefactor": 13.5}, {"step": "NH2* + NH* → NH3* + N*", "times": "4/5", "rev-vdW-DF2": [0.68, 0.83, 3.1, 4.5, 5.5], "r²SCAN+rVV10": [0.97, 1.08, 0.4, 2.3, 3.6], "optB88-vdW": [0.91, 1.07, 0.5, 2.4, 3.7], "RPBE": [1.06, 1.3, -1.9, 0.4, 2.0], "bonds_at_the_saddle": "N–H 1.23 Å, N–H 1.40 Å", "log10_prefactor": 11.8}, {"step": "Ti(s) + N* → TiN(s)", "times": "4/5", "reaction_energy_eV": {"rev-vdW-DF2": -4.82, "r²SCAN+rVV10": -5.01, "optB88-vdW": -4.89, "RPBE": -4.43}}, {"step": "Ti(CH3NCH2)(N(CH3)2)* + H* → Ti(N(CH3)2)2*", "times": "1/5", "rev-vdW-DF2": [-0.64, 0.0, 13.0, 13.1, 13.1], "r²SCAN+rVV10": [-0.44, 0.0, 12.5, 12.6, 12.6], "optB88-vdW": [-0.61, 0.0, 13.0, 13.1, 13.1], "RPBE": [-0.58, 0.0, 13.0, 13.1, 13.1], "bonds_at_the_saddle": "C–H 1.50 Å", "log10_prefactor": 13.1}, {"step": "Ti(N(CH3)2)2* + NH2* → Ti(N(CH3)2)2(NH2)*", "times": "1/5", "rev-vdW-DF2": [-1.08, 0.32, 8.1, 8.7, 9.1], "r²SCAN+rVV10": [-0.97, 0.37, 7.6, 8.2, 8.7], "optB88-vdW": [-1.03, 0.35, 7.8, 8.4, 8.8], "RPBE": [-0.87, 0.54, 5.8, 6.8, 7.4], "bonds_at_the_saddle": "Ti–N 3.31 Å", "log10_prefactor": 11.5}, {"step": "Ti(N(CH3)2)2(NH2)* → Ti(N(CH3)2)2(NH)* + H*", "times": "1/5", "rev-vdW-DF2": [0.27, 0.9, 4.6, 6.1, 7.1], "r²SCAN+rVV10": [0.09, 0.95, 4.1, 5.6, 6.7], "optB88-vdW": [0.17, 0.97, 3.9, 5.5, 6.6], "RPBE": [0.18, 0.72, 6.5, 7.6, 8.4], "bonds_at_the_saddle": "N–H 1.37 Å", "log10_prefactor": 14.0}, {"step": "Ti(N(CH3)2)2(NH)* → Ti(N(CH3)2)2N* + H*", "times": "1/5", "rev-vdW-DF2": [0.59, 1.14, 0.9, 2.8, 4.2], "r²SCAN+rVV10": [0.4, 1.16, 0.7, 2.7, 4.1], "optB88-vdW": [0.48, 1.21, 0.2, 2.3, 3.7], "RPBE": [0.57, 1.22, 0.1, 2.2, 3.7], "bonds_at_the_saddle": "N–H 1.37 Å", "log10_prefactor": 12.9}, {"step": "Ti(N(CH3)2)2N* → Ti(N(CH3)2)N* + N(CH3)2*", "times": "1/5", "rev-vdW-DF2": [1.56, 1.92, -6.7, -3.3, -0.8], "r²SCAN+rVV10": [1.57, 2.03, -7.9, -4.2, -1.7], "optB88-vdW": [1.56, 1.91, -6.7, -3.2, -0.8], "RPBE": [1.34, 1.93, -6.9, -3.4, -0.9], "bonds_at_the_saddle": "Ti–N 3.85 Å", "log10_prefactor": 13.6}, {"step": "Ti(N(CH3)2)N* → TiN* + N(CH3)2*", "times": "1/5", "rev-vdW-DF2": [1.31, -6.6, -3.2, -0.8], "r²SCAN+rVV10": [1.41, 2.03, -8.4, -4.7, -2.1], "optB88-vdW": [1.27, 1.84, -6.4, -3.0, -0.6], "RPBE": [1.09, 1.85, -6.5, -3.1, -0.7], "bonds_at_the_saddle": "Ti–N 2.96 Å", "log10_prefactor": 13.2}, {"step": "N(CH3)2* + NH3* → HN(CH3)2* + NH2*", "times": "4/5", "rev-vdW-DF2": [0.13, 0.13, 10.8, 11.1, 11.4], "r²SCAN+rVV10": [0.1, 0.1, 11.1, 11.4, 11.6], "optB88-vdW": [0.11, 0.11, 11.0, 11.3, 11.5], "RPBE": [0.12, 0.12, 10.9, 11.2, 11.5], "bonds_at_the_saddle": "N–H 1.31 Å, N–H 1.30 Å", "log10_prefactor": 12.3}, {"step": "HN(CH3)2* → HN(CH3)2(g)", "times": "4/5", "values": "as above"}, {"step": "TiN* → TiN(s), as at a kink, with no saddle by assumption", "times": "1/5", "reaction_energy_eV": {"rev-vdW-DF2": -4.02, "r²SCAN+rVV10": -4.18, "optB88-vdW": -3.94, "RPBE": -3.71}}, {"step": "Cl* + H* → HCl(g)", "times": "2", "note": "No minimum was found for HCl*, whose pieces stand for it.", "rev-vdW-DF2": [1.44, 1.44, -0.1, 2.5, 4.3], "r²SCAN+rVV10": [1.84, 1.84, -4.4, -1.0, 1.3], "optB88-vdW": [1.62, 1.62, -2.1, 0.9, 3.0], "RPBE": [1.11, 1.11, 3.4, 5.4, 6.8], "log10_prefactor": 15.2}]}]}, "competing_reactions": {"fastest_steps_of_each_reactant_and_ligand": {"Ti(N(CH3)2)2Cl2*": [{"step": "Ti(N(CH3)2)2Cl2* → Ti(N(CH3)2)2Cl* + Cl*", "values": "as above"}, {"step": "Ti(N(CH3)2)2Cl2* + H* → Ti(N(CH3)2)Cl2* + HN(CH3)2*", "note": "Its top is the highest of several saddles.", "rev-vdW-DF2": [0.46, 1.36, -0.7, 1.8, 3.6], "r²SCAN+rVV10": [0.75, 1.58, -3.0, -0.1, 2.0], "optB88-vdW": [0.57, 1.48, -2.0, 0.8, 2.8], "RPBE": [0.02, 1.07, 2.4, 4.4, 5.9], "bonds_at_the_saddle": "Ti–N 2.08 Å, N–H 1.33 Å", "log10_prefactor": 13.8}, {"step": "Ti(N(CH3)2)2Cl2* → Ti(CH3NCH2)(N(CH3)2)Cl2* + H*", "values": "as above"}, {"step": "Ti(N(CH3)2)2Cl2* → Ti(N(CH3)2)2Cl2(g)", "rev-vdW-DF2": [3.38, 3.38, -12.7, -6.6, -2.4], "r²SCAN+rVV10": [3.93, 3.93, -18.6, -11.5, -6.5], "optB88-vdW": [3.62, 3.62, -15.3, -8.7, -4.2], "RPBE": [0.64, 0.64, 13.0, 13.1, 13.1], "log10_prefactor": 23.1}], "NH3*": [{"step": "NH3* + NH* → 2 NH2*", "rev-vdW-DF2": [-0.42, 0.0, 13.0, 13.1, 13.1], "r²SCAN+rVV10": [-0.51, 0.0, 13.0, 13.1, 13.1], "optB88-vdW": [-0.43, 0.0, 13.0, 13.1, 13.1], "RPBE": [-0.42, 0.04, 12.9, 12.7, 12.5], "bonds_at_the_saddle": "N–H 1.29 Å, N–H 1.34 Å", "log10_prefactor": 13.1}, {"step": "NH3* + N* → NH2* + NH*", "rev-vdW-DF2": [-0.68, 0.15, 11.6, 11.6, 11.6], "r²SCAN+rVV10": [-0.97, 0.11, 12.0, 12.0, 11.9], "optB88-vdW": [-0.91, 0.16, 11.4, 11.5, 11.5], "RPBE": [-1.06, 0.24, 10.6, 10.8, 11.0], "bonds_at_the_saddle": "N–H 1.23 Å, N–H 1.40 Å", "log10_prefactor": 12.9}, {"step": "N(CH3)2* + NH3* → HN(CH3)2* + NH2*", "values": "as above"}, {"step": "NH3* → NH3(g)", "rev-vdW-DF2": [0.86, 0.86, 7.0, 8.4, 9.3], "r²SCAN+rVV10": [0.93, 0.93, 6.2, 7.7, 8.8], "optB88-vdW": [0.89, 0.89, 6.7, 8.1, 9.1], "RPBE": [0.37, 0.37, 12.2, 12.7, 13.0], "log10_prefactor": 15.9}, {"step": "NH3* → NH2* + H*", "values": "as above"}], "H2*": [{"step": "H2* → H2(g)", "rev-vdW-DF2": [0.12, 0.12, 13.0, 13.1, 13.1], "r²SCAN+rVV10": [0.17, 0.17, 12.6, 12.7, 12.8], "optB88-vdW": [0.13, 0.13, 13.0, 13.1, 13.1], "RPBE": [-0.07, 0.0, 13.0, 13.1, 13.1], "log10_prefactor": 14.1}, {"step": "H2* → 2 H*", "rev-vdW-DF2": [0.61, 0.89, 2.6, 4.2, 5.2], "r²SCAN+rVV10": [0.36, 0.85, 3.1, 4.5, 5.5], "optB88-vdW": [0.51, 0.94, 2.0, 3.7, 4.8], "RPBE": [0.54, 0.94, 2.1, 3.7, 4.8], "bonds_at_the_saddle": "H–H 1.19 Å", "log10_prefactor": 11.9}, {"step": "H2* + Cl* → Cl* + 2 H*", "note": "No minimum was found for HCl*, whose pieces stand for it.", "rev-vdW-DF2": [0.61, 1.78, -5.9, -2.7, -0.4], "r²SCAN+rVV10": [0.36, 1.87, -6.8, -3.5, -1.1], "optB88-vdW": [0.51, 1.81, -6.3, -3.0, -0.7], "RPBE": [0.54, 1.78, -5.9, -2.7, -0.4], "bonds_at_the_saddle": "H–H 3.76 Å, H–Cl 1.30 Å", "log10_prefactor": 13.0}], "N(CH3)2*": [{"step": "N(CH3)2* + NH3* → HN(CH3)2* + NH2*", "values": "as above"}, {"step": "N(CH3)2* → CH3NCH2* + H*", "rev-vdW-DF2": [1.05, 1.05, 2.9, 4.5, 5.7], "r²SCAN+rVV10": [1.1, 1.1, 2.2, 3.9, 5.2], "optB88-vdW": [1.01, 1.01, 3.1, 4.7, 5.8], "RPBE": [1.11, 1.14, 1.1, 3.1, 4.4], "bonds_at_the_saddle": "C–H 2.22 Å", "log10_prefactor": 13.7}]}, "the_precursor_alone": {"about": "One dose and purge of the precursor on the clean face at 400 °C, in rev-vdW-DF2's simulation.", "gases_given_off_less_taken_up_per_nm2": {"CH3NCH2(g)": 5.2, "Ti(N(CH3)2)2Cl2(g)": -2.7, "H2(g)": 2.6, "TiCl3(g)": 0.029}, "left_on_each_nm2": {"TiCl2*": 1.6, "TiCl4*": 0.44, "Ti*": 0.33, "Ti(CH3NCH2)(N(CH3)2)*": 0.1, "TiCl3*": 0.087}, "one_of_its_routes": "Ti(N(CH3)2)2Cl2(g) → TiCl2* + 2 CH3NCH2(g) + H2(g)", "steps": [{"step": "Ti(N(CH3)2)2Cl2(g) → Ti(N(CH3)2)2Cl2*", "values": "as above"}, {"step": "Ti(N(CH3)2)2Cl2* → Ti(CH3NCH2)(N(CH3)2)Cl2* + H*", "values": "as above"}, {"step": "Ti(CH3NCH2)(N(CH3)2)Cl2* → Ti(N(CH3)2)Cl2* + CH3NCH2*", "values": "as above"}, {"step": "Ti(N(CH3)2)Cl2* → TiCl2* + N(CH3)2*", "values": "as above"}, {"step": "N(CH3)2* → CH3NCH2* + H*", "values": "as above"}, {"step": "CH3NCH2* → CH3NCH2(g)", "times": "2", "values": "as above"}, {"step": "2 H* → H2*", "rev-vdW-DF2": [-0.61, 0.27, 9.3, 9.9, 10.3], "r²SCAN+rVV10": [-0.36, 0.49, 7.0, 8.0, 8.7], "optB88-vdW": [-0.51, 0.43, 7.6, 8.5, 9.1], "RPBE": [-0.54, 0.39, 8.1, 8.9, 9.4], "bonds_at_the_saddle": "H–H 1.19 Å", "log10_prefactor": 12.3}, {"step": "H2* → H2(g)", "values": "as above"}]}, "by_thermodynamics": {"about": "Each reactant's most favourable overall reaction by itself or with the film, whatever its rate, among the calculated solids and this network's gases, by rev-vdW-DF2's free energy at 300 °C.", "Ti(N(CH3)2)2Cl2": {"reaction": "Ti(N(CH3)2)2Cl2(g) → 1/2 TiN(s) + C(s) + 1/2 TiCl4(g) + 3/4 N2(g) + 3 CH4(g)", "electronic energy, and free energy at 200, 300 and 400 °C with each gas at 1 bar, in eV": {"rev-vdW-DF2": [-1.68, -3.88, -4.27, -4.66], "r²SCAN+rVV10": [-1.72, -3.92, -4.32, -4.71], "optB88-vdW": [-1.69, -3.89, -4.29, -4.68], "RPBE": [-2.0, -4.2, -4.6, -4.99]}, "agreement": "The functionals agree on the sign at 300 °C, where they differ by up to 0.33 eV, or 8% of its mean size."}, "NH3": {"reaction": "NH3(g) → 3/2 H2(g) + 1/2 N2(g)", "electronic energy, and free energy at 200, 300 and 400 °C with each gas at 1 bar, in eV": {"rev-vdW-DF2": [0.84, -0.01, -0.12, -0.24], "r²SCAN+rVV10": [0.99, 0.14, 0.03, -0.09], "optB88-vdW": [0.77, -0.08, -0.19, -0.31], "RPBE": [0.8, -0.05, -0.16, -0.28]}, "agreement": "The functionals disagree on the sign at 300 °C, where they differ by up to 0.22 eV, or 176% of its mean size."}, "H2": "none"}, "decomposition_in_the_gas": {"method": "Single points in Gaussian bases in our DFT code, on PBE0-D3(BJ) structures, for the single steps that a search with the learned potential OrbMol-v2 found likeliest. Saddles have transition-state theory's rates, and bonds that break without one a ceiling, from rejoining at every collision. The rates are for 10 Pa of the vapour in 100 Pa of N2, and are forward ones alone, so less is lost where the products rejoin. Surfaces, chains and routes of several steps aren't counted, and can be far faster. Against 5 measured rates of silanes' and aluminium alkyls' eliminations at high pressure, the rates were off by a mean factor of 18.1 in ωB97M-V, 19.8 in PBE0-D3(BJ) and 86.0 in r²SCAN-D4. As free-energy barriers, in ωB97M-V, 8 differences between them of over 0.2 eV (0.68 on average) were 29% off, and 100% had the right sign. So ωB97M-V missed our pass mark (tenfold, with differences under 50% off and 85% right in sign). No transition metal's rate was checked, nor the slowing at low pressure. These rates aren't in the simulation.", "Ti(N(CH3)2)2Cl2": {"fastest_at_400_°C": "Ti(N(CH3)2)2Cl2 → Ti(CH3NCH2)Cl2 + HN(CH3)2", "log10 of the calculated channels' forward rate per second at 200, 300 and 400 °C": {"ωB97M-V": [-5.5, -2.4, -0.1], "PBE0-D3(BJ)": [-4.7, -1.2, 0.9], "r²SCAN-D4": [-6.1, -1.7, 0.5], "ωB97M(2)": [-5.4, -2.3, -0.1], "CCSD(T)": [-5.7, -2.2, 0.0]}}, "NH3": {"fastest_at_400_°C": "NH3 → NH2 + H", "log10 of a ceiling on the calculated channels' forward rate per second at 200, 300 and 400 °C": {"ωB97M-V": [-38.2, -29.6, -23.6], "PBE0-D3(BJ)": [-36.8, -28.6, -22.7], "r²SCAN-D4": [-36.3, -28.1, -22.3], "ωB97M(2)": [-38.4, -29.8, -23.8], "CCSD(T)": [-37.9, -29.4, -23.5]}}, "H2": {"fastest_at_400_°C": "H2 → 2 H", "log10 of a ceiling on the calculated channels' forward rate per second at 200, 300 and 400 °C": {"ωB97M-V": [-39.8, -31.6, -25.8], "PBE0-D3(BJ)": [-38.0, -30.1, -24.5], "r²SCAN-D4": [-39.4, -31.3, -25.6], "ωB97M(2)": [-39.8, -31.6, -25.8], "CCSD(T)": [-40.2, -31.9, -26.1]}}}}, "simulated_growth": {"about": "Simulated every 25 °C. Growth is the metal's atoms a nm² in the last cycle, and counts from 0.15. It's unlimited, as in chemical vapour deposition, if it's over 30 or if a dose of the precursor by itself still deposits over a quarter as much after 200 to 1,900 s of it, on the shared steps, which lack any traps or routes that this cycle's add. That deposit may then still be changing, by tenfold or more. What one reactant deposits otherwise is named at about that share, and etching is a net loss of the metal. Such rates assume an endless supply of gas. Self-limited growth needn't be saturated, since the cycle may clear the residues that stop a reactant by itself. A window is where growth is self-limited, the metal's share of the deposit is within 9 at.% of the film's, the precursor doesn't go on depositing with its residues, and no foreign solid is named. One is named only if it's favoured at the end of every dose (in unlimited growth, of the precursor's), among the elements and the incomplete set of compounds, nearly all binary, that were calculated. The face also has to hold over one atom a nm² of each of its foreign elements, even if only in whole ligands, so a solid may be favoured within a window too. Of several, the one that gains most for each of its atoms is named, though another may be more stable. All four functionals put every checked deposition from a halide, a carbonyl or RuO4 too far uphill, by about half of its enthalpy's mean size, so a lack of growth, or etching, may be false even where they agree.", "doubt": "On a nitride the model has only some of the states through which a real cycle may run, and the metal has to lose its halogens and organic ligands before it joins the film. That can decide the outcome, so a lack of growth may be false. What the precursor deposits by itself may be the film, or a solid that would soon cover the face, though it grows at this face's rates. The precursor's carbon has no sink in the model's main runs, so any that stays shuts the face, and limits the growth by assumption. A lack of deposition by the precursor alone, or a window's upper end, is therefore no sign that it's stable. In the other limit, if its carbon can also become graphite with no barrier, which may be too easy, the precursor alone first goes on depositing at 450 °C in rev-vdW-DF2. Only bare C atoms and chains become graphite, so any other fragments can jam the face, and delay that by over 100 K.", "rev-vdW-DF2": {"outcomes": {"50 to 425 °C": "no growth of TiN", "450 to 650 °C": "unlimited growth"}, "°C": [100, 150, 200, 250, 300, 350, 400], "Ti in a cycle": [0, 0, 0, 0, 0, 0.0074, 0.045], "N in a cycle": [0, 0, 0, 0, 0, 0.0074, 0.045], "Ti from the precursor alone, with no sink for its carbon": [0, 0, 0, 0, 0, 0.015, 0.062], "Ti from the precursor alone, if its residues can form solids, and its carbon graphite, with no barrier": [0, 0, 0, 0, 0, 0.015, 0.062], "still_changing_in_the_last_cycle": "325 °C", "C left in broken ligands by its first dose": [0, 0, 0, 0.026, 0.22, 0.62, 0.2], "at_400_°C_where_the_cycles_give_no_growth": {"left_on_each_nm2": {"TiCl4*": 2.2, "TiCl2*": 0.16, "TiCl3*": 0.063}, "most_limiting_step": "TiCl3* → TiCl3(g), in the dose and purge of Ti(N(CH3)2)2Cl2. Its barrier on the bare face is 3.32 eV. Made ten times faster both ways, it raises the growth a few cycles later from 0.045 to 0.19, the most of 17 tried that pile up no residue. Over the last 20 of 200 more cycles the mean growth is 0.2 with that haste, and 0.045 without."}}, "r²SCAN+rVV10": {"outcomes": {"50 to 425 °C": "no growth of TiN", "450 °C": "unlimited growth, with solid C favoured", "475 to 650 °C": "unlimited growth, with solid TiC favoured"}, "°C": [100, 150, 200, 250, 300, 350, 400], "Ti in a cycle": [0, 0, 0, 0, 0, 0.0076, 0.055], "N in a cycle": [0, 0, 0, 0, 0, 0.0076, 0.055], "Ti from the precursor alone, with no sink for its carbon": [0, 0, 0, 0, 0, 0, 0], "Ti from the precursor alone, if its residues can form solids, and its carbon graphite, with no barrier": [0, 0, 0, 0, 0, 0, 0], "still_changing_in_the_last_cycle": "375 °C", "C left in broken ligands by its first dose": [0, 0, 0, 0.047, 0.68, 1.7, 1.6], "at_400_°C_where_the_cycles_give_no_growth": {"left_on_each_nm2": {"TiCl4*": 1.9, "TiCl2*": 0.17, "TiCl3*": 0.11, "Ti(N(CH3)2)2N*": 0.11}, "most_limiting_step": "Ti(N(CH3)2)2Cl2* → Ti(CH3NCH2)(N(CH3)2)Cl2* + H*, in the dose and purge of Ti(N(CH3)2)2Cl2. Its barrier on the bare face is 1.84 eV. Made ten times faster both ways, it raises the growth a few cycles later from 0.055 to 0.12, the most of 27 tried that pile up no residue. Over the last 20 of 200 more cycles the mean growth is 0.16 with that haste, and 0.055 without."}}, "optB88-vdW": {"outcomes": {"50 to 400 °C": "no growth of TiN", "425 to 650 °C": "unlimited growth"}, "°C": [100, 150, 200, 250, 300, 350, 400], "Ti in a cycle": [0, 0, 0, 0, 0, 0.0084, 0.06], "N in a cycle": [0, 0, 0, 0, 0, 0.0084, 0.06], "Ti from the precursor alone, with no sink for its carbon": [0, 0, 0, 0, 0, 0.019, 0.078], "Ti from the precursor alone, if its residues can form solids, and its carbon graphite, with no barrier": [0, 0, 0, 0, 0, 0.019, 0.078], "still_changing_in_the_last_cycle": "325 °C", "C left in broken ligands by its first dose": [0, 0, 0, 0.038, 0.34, 0.34, 0.018], "at_400_°C_where_the_cycles_give_no_growth": {"left_on_each_nm2": {"TiCl4*": 2.3, "TiCl2*": 0.13, "TiCl3*": 0.05}, "most_limiting_step": "TiCl3* → TiCl3(g), in the dose and purge of Ti(N(CH3)2)2Cl2. Its barrier on the bare face is 3.41 eV. Made ten times faster both ways, it raises the growth a few cycles later from 0.06 to 0.28, the most of 20 tried that pile up no residue. Over the last 20 of 200 more cycles the mean growth is 0.28 with that haste, and 0.06 without."}}, "RPBE": {"outcomes": {"50 to 650 °C": "no growth of TiN"}, "°C": [100, 150, 200, 250, 300, 350, 400], "Ti in a cycle": [0, 0, 0, 0, 0, 0, 0], "N in a cycle": [0, 0, 0, 0, 0, 0, 0], "Ti from the precursor alone, with no sink for its carbon": [0, 0, 0, 0, 0, 0, 0], "Ti from the precursor alone, if its residues can form solids, and its carbon graphite, with no barrier": [0, 0, 0, 0, 0, 0, 0], "C left in broken ligands by its first dose": [0, 0, 0, 0, 0, 0, 0], "at_400_°C_where_the_cycles_give_no_growth": {"left_on_each_nm2": {}, "most_limiting_step": "Ti(N(CH3)2)2Cl2* → Ti(N(CH3)2)2Cl* + Cl*, in the dose and purge of Ti(N(CH3)2)2Cl2. Its barrier on the bare face is 1.03 eV. Made ten times faster both ways, it raises the growth a few cycles later from 1.2e-07 to 1.1e-06, the most of 39 tried that pile up no residue. Over the last 20 of 200 more cycles the mean growth is 1.1e-06 with that haste, and 1.2e-07 without."}}, "rev-vdW-DF2, if every adsorbate crowds every other": {"50 to 425 °C": "no growth of TiN", "450 to 600 °C": "unlimited growth, off the film's composition", "625 °C": "unlimited growth", "650 °C": "unlimited growth, off the film's composition"}, "rev-vdW-DF2, if a metal atom can join or leave the film with one halogen, as at a kink": {"50 to 425 °C": "no growth of TiN", "450 to 650 °C": "unlimited growth"}}, "one_simulated_cycle": {"about": "Cycle 39 of rev-vdW-DF2's simulation at 400 °C, on each nm². Only the largest amounts are given.", "doses": [{"dose": "Ti(N(CH3)2)2Cl2", "gases_given_off_less_taken_up": {"CH3NCH2(g)": 0.26, "Ti(N(CH3)2)2Cl2(g)": -0.13, "H2(g)": 0.13, "TiCl3(g)": 0.079}, "left_after_its_purge": {"TiCl4*": 2.2, "TiCl2*": 0.23, "TiCl3*": 0.073}, "change_in_solids": {}}, {"dose": "NH3", "gases_given_off_less_taken_up": {"H2(g)": 0.18, "NH3(g)": -0.12, "N2(g)": 0.039}, "left_after_its_purge": {"TiCl4*": 2.2, "TiCl2*": 0.19, "TiCl3*": 0.068}, "change_in_solids": {"TiN(s)": 0.045}}, {"dose": "H2", "gases_given_off_less_taken_up": {}, "left_after_its_purge": {"TiCl4*": 2.2, "TiCl2*": 0.16, "TiCl3*": 0.063}, "change_in_solids": {}}]}, "simulated_window_up_to_400_°C": {"rev-vdW-DF2": "none", "r²SCAN+rVV10": "none", "optB88-vdW": "none", "RPBE": "none", "agreement": "No functional has one.", "rev-vdW-DF2, if every adsorbate crowds every other": "none", "rev-vdW-DF2, if the steps whose tops weren't found have no barrier": "none", "rev-vdW-DF2, if a metal atom can join or leave the film with one halogen, as at a kink": "none"}}